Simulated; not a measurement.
{"formula": "Zr2Ni", "space_group": "I4/mcm", "property": "a calculation that gave no result", "of": "relaxed structure and ground state", "method": {"name": "AM05", "program": "VASP 6.6.1", "in_general": "The crystal is relaxed with density functional theory in VASP, a plane-wave PAW code, using AM05, a GGA functional, with spin. DFT starts from a learned potential's guess (PET-MAD or PET-OMat) where that lies near the starting structure, and from the starting structure too where the guess goes far. A few collinear magnetic orders are tried wherever a moment survives, and the relaxation keeps the starting symmetry unless such an order lowers it. All this is at 0 K, for perfectly ordered crystals, without zero-point energy, spin–orbit coupling, a Hubbard U or long-range dispersion forces. VASP gives the energies, forces and stresses, and our own optimiser moves the atoms and the cell, with the stress corrected for the finite cutoff."}, "notes": ["Its times may leave out other runs that it had begun."], "structure": {"relaxed_in": null, "starting_structure": "a measured one from the Crystallography Open Database", "before_relaxation": {"space_group": "I4/mcm", "cell": {"a": 6.487, "c": 5.266}, "sites": [["Zr", "8h", 0.1641, 0.6641, 0], ["Ni", "4a", 0, 0, 0.25]]}}, "notes_on_the_results": {"notes": ["The electrons did not reach self-consistency."]}, "run_times": {"this_calculation": ["VASP, AM05 single point (6 atoms, 45 k-points, spin-polarised, light settings): 28 s on 16 vCPUs (AMD EPYC).", "The learned potential PET-OMat, finite-difference Hessian to precondition DFT's relaxation (6 atoms): 9 s on 4 vCPUs (AMD EPYC).", "VASP, AM05 relaxation, with its SCF unconverged, 2 runs (6 atoms, 192 k-points): 3.0 to 3.8 min each on 16 vCPUs (AMD EPYC).", "VASP, check of an input that wasn't run, unfinished: 2 s on 16 vCPUs (AMD EPYC).", "Together these used 1.9 vCPU-hours."]}}